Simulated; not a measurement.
{"material": "amorphous SiO₂/largely crystalline HfO₂ with an oxide layer of 50% Dy and 50% Nb", "family": "dipole layers between amorphous silica and largely crystalline hafnia", "design": {"dopant": "Dy", "codopant": "Nb", "share": 50}, "added_cations_1e14_per_cm2": {"Dy": 3.63, "Nb": 3.63}, "method": "Learned potentials made this structure. NEP89 quenched the two films, and PET-MAD relaxed them, and then, with every mass set to 25 u, melted the middle of the stack at 5000 K, held it at 3200 K for 4.5 ps, cooled it to 1400 K in 9 ps and then to 100 K, and relaxed it. r²SCAN in our DFT code at 500 eV (PAW, Γ point, dipole correction) then relaxed it for up to 12 steps, towards 0.12 eV/Å. Atoms tagged 0 stayed where the potentials put them, and those tagged 2 moved as one body. The undoped stacks' and crystalline oxides' values were calculated beforehand in our DFT code, with the same PAW files. A threshold shift is the vacuum step of a blank, which is the same stack with a layer of HfO₂, less this stack's. The learned potential is poor for open 4f shells, so it melted Y in place of Dy, and only the DFT relaxation tells the two apart. There Dy is trivalent, with its 4f electrons held in the core, so their levels are left out of the gap.", "check_against_measurements": "This method missed its check: for six elements, differences between mean shifts were 0.32 V off, where 0.25 was allowed and predicting no change gives 0.44. That supports a large change's direction, and not its size. The other quantities are unchecked. Measured with Dy alone, in other stacks: about −0.25 V from a 1 nm cap, of which an unknown share reached the interface (Van Elshocht et al., Journal of Vacuum Science and Technology B 27, 209, 2009). No measured shift was compared for Nb.", "limits": "There is no silicon channel, gate metal or fixed charge, and the layer was put at the interface by hand. The potentials have no explicit long-range electrostatics. PET-MAD's energies favour large dipoles more than r²SCAN's do, so it probably exaggerates differences between layers. The slab's free faces can set its gap. The melt's height is fixed by an assumed volume for each oxide, which the added thickness mostly repeats.", "note": "This is one small glass. Its step scatters from glass to glass by 0.6 to 1.2 V, depending on the layer, so only the mean of many is a prediction. A state's shares are as our DFT code divides it among the atoms, and another division would give other shares.", "caution": "Some of these results are doubtful; see the notes after them.", "zero_of_the_shifts": "The blank only adds HfO₂ to HfO₂, which should shift nothing, yet its vacuum step lies 0.26 ± 0.05 V from that of the stack with no layer, for an unknown cause. So the zero of these shifts is unsure by about that much, and those from the blank were mostly more negative than the measured ones.", "threshold_shift_of_all_cells_V": {"mean": -0.308, "standard_error": 0.074, "cells": 126, "mean_from_the_stack_with_no_layer": -0.041}, "r2SCAN": {"vacuum_step_hafnia_less_silica_eV": 0.223, "slab_gap_eV": 3.122, "highest_filled_state_shares": {"O": 0.94, "Si": 0.0, "Hf": 0.06, "Dy": 0.0, "Nb": 0.0}, "lowest_empty_state_shares": {"O": 0.32, "Si": 0.01, "Hf": 0.02, "Dy": 0.02, "Nb": 0.63}, "threshold_shift_V": -1.199, "largest_force_left_eV_per_angstrom": 0.092, "dopants": {"Dy": {"effective_coordination_number": 5.22, "oxygen_bond_angstrom": 2.25, "share_of_its_oxygens_on_Si": 0.27, "share_of_its_oxygens_on_Hf": 0.59}, "Nb": {"effective_coordination_number": 4.95, "oxygen_bond_angstrom": 1.94, "share_of_its_oxygens_on_Si": 0.19, "share_of_its_oxygens_on_Hf": 0.62}}, "Si_O_Si_bridges": 44, "oxygens_on_one_Si": 8, "O_O_bonds": 0}, "structure_from_the_learned_potentials": {"cell_angstrom": [10.5, 10.5, 30.0], "elements": "O O O O O O Si O Si Si Si O O O O O Si Si Si O O O O O O Si Si Si O O O Si O O O O Si O O O O Si O O O O Si Si O O Si Si O O Si O O O O O Si Si Si Si O O O Si O O O Si O O Hf O O Hf O Hf O O O Hf O Hf O O O O Hf O Hf Hf Hf Hf O O O O O O Hf O O O Hf O Hf O O O O Hf O O Hf Hf O O O Hf O O Hf O Hf O O O Hf Hf O O O Hf Hf O O O O Hf O O O Dy Nb O O O Dy Nb O O O O Nb O O O Dy O O O Nb Dy O O", "tags": "101110011011010001010010011000100001011110010000100011110011111001010101211122122221221112212111211211222111121122221212211221122111221221112221111111111111111111111111", "positions_angstrom": [[7.731, 2.2, 10.435], [5.072, 6.774, 6.704], [5.414, 6.49, 10.302], [8.178, 4.017, 12.078], [1.114, 8.351, 12.152], [7.881, 7.636, 6.367], [1.552, 8.604, 6.71], [7.286, 8.122, 11.054], [3.964, 5.793, 10.051], [4.148, 9.952, 6.542], [6.629, 1.402, 14.595], [3.191, 7.054, 10.866], [2.979, 3.093, 6.612], [3.246, 2.294, 12.414], [3.766, 5.393, 8.434], [9.77, 1.144, 8.799], [4.413, 2.364, 6.843], [7.805, 9.699, 11.178], [8.202, 1.289, 9.203], [3.681, 4.42, 10.833], [1.189, 4.68, 8.194], [5.832, 3.13, 6.535], [1.279, 0.497, 12.151], [2.469, 7.542, 7.574], [9.342, 5.638, 5.646], [1.679, 6.935, 11.606], [2.904, 0.736, 12.105], [9.357, 4.074, 6.093], [6.7, 7.83, 8.559], [0.802, 9.751, 7.573], [0.92, 6.602, 10.207], [0.252, 5.694, 9.054], [4.373, 0.968, 5.995], [9.897, 6.681, 8.054], [2.63, 5.498, 6.111], [7.87, 5.802, 10.121], [3.447, 0.871, 8.996], [5.654, 0.061, 14.492], [0.609, 9.727, 10.037], [6.497, 10.328, 11.817], [9.553, 6.07, 12.329], [7.42, 2.819, 6.815], [1.883, 1.278, 8.813], [4.083, 4.677, 13.41], [0.444, 3.66, 6.005], [4.423, 2.023, 8.432], [1.805, 4.212, 6.737], [0.62, 0.262, 8.813], [0.287, 6.764, 15.1], [3.784, 10.035, 8.135], [9.432, 7.019, 6.514], [6.34, 7.835, 6.981], [5.232, 7.988, 13.406], [9.973, 4.622, 10.036], [6.897, 7.024, 9.94], [1.91, 5.943, 12.877], [8.34, 2.939, 5.407], [7.462, 1.465, 7.748], [1.031, 8.825, 17.276], [3.605, 0.429, 10.574], [4.181, 3.622, 12.186], [8.926, 5.126, 11.173], [2.956, 5.616, 14.176], [3.541, 6.37, 7.16], [8.438, 3.956, 7.491], [7.917, 10.245, 9.655], [2.795, 9.296, 5.837], [7.232, 2.715, 11.923], [5.598, 9.187, 6.417], [9.284, 9.779, 11.915], [0.24, 7.899, 5.97], [0.394, 9.714, 11.63], [7.771, 3.126, 22.575], [0.378, 1.036, 17.24], [9.807, 8.442, 18.747], [5.818, 8.583, 16.28], [7.77, 10.127, 22.576], [3.932, 1.372, 23.072], [3.266, 6.044, 18.635], [1.267, 6.621, 24.167], [7.814, 1.374, 24.532], [10.299, 6.623, 22.773], [10.298, 3.123, 22.775], [7.53, 3.163, 20.493], [2.561, 4.872, 24.543], [1.267, 3.121, 24.168], [2.65, 1.872, 16.264], [0.345, 5.155, 17.342], [3.039, 0.156, 18.623], [7.814, 4.873, 24.53], [6.521, 3.12, 24.162], [6.427, 8.35, 20.878], [9.184, 4.872, 23.06], [2.292, 3.152, 20.351], [4.421, 2.874, 16.459], [7.386, 10.055, 20.507], [0.121, 1.372, 24.588], [2.416, 4.684, 15.423], [5.98, 6.512, 18.847], [5.374, 1.371, 24.593], [6.398, 1.363, 20.754], [1.128, 1.516, 20.735], [1.267, 10.12, 24.168], [0.12, 4.873, 24.589], [2.52, 6.625, 22.586], [8.903, 3.168, 18.99], [10.156, 4.911, 19.22], [6.003, 10.113, 18.934], [2.242, 10.241, 20.513], [10.297, 10.121, 22.776], [8.948, 8.408, 20.652], [8.653, 6.455, 18.766], [5.045, 10.121, 22.78], [6.521, 6.62, 24.161], [2.562, 1.375, 24.544], [5.374, 8.37, 24.593], [2.371, 6.521, 20.374], [9.184, 1.372, 23.06], [0.489, 9.92, 19.601], [2.519, 3.126, 22.585], [7.772, 6.625, 22.575], [7.394, 6.677, 20.468], [3.63, 3.083, 18.758], [2.562, 8.374, 24.542], [3.933, 8.371, 23.07], [3.08, 8.397, 20.805], [7.074, 10.154, 17.205], [5.374, 4.871, 24.593], [7.813, 8.373, 24.53], [3.715, 4.846, 20.84], [10.138, 1.424, 19.3], [4.985, 1.399, 19.265], [0.12, 8.37, 24.59], [5.045, 3.121, 22.78], [8.011, 5.922, 15.166], [6.521, 10.12, 24.162], [9.185, 8.371, 23.06], [5.167, 4.67, 17.159], [3.652, 1.337, 20.888], [6.33, 4.916, 20.676], [5.046, 6.62, 22.778], [3.932, 4.871, 23.072], [2.519, 10.128, 22.586], [8.878, 4.914, 20.945], [5.324, 1.311, 17.228], [1.807, 6.681, 16.773], [4.966, 4.905, 19.094], [1.146, 4.843, 20.637], [5.6, 2.62, 14.898], [8.555, 10.488, 18.74], [0.865, 3.249, 16.402], [1.978, 0.005, 17.054], [3.046, 9.693, 15.702], [6.048, 3.161, 19.081], [5.681, 3.152, 11.838], [3.602, 10.037, 12.908], [9.618, 5.643, 14.305], [0.874, 3.093, 18.815], [3.349, 6.997, 14.961], [0.709, 7.002, 19.286], [7.092, 6.719, 16.938], [8.917, 1.384, 20.953], [7.462, 1.815, 13.242], [10.122, 3.934, 14.72], [4.649, 9.005, 14.814], [4.901, 8.918, 11.555], [7.643, 0.941, 15.778], [8.314, 8.522, 17.24]]}, "structure_after_r2SCAN": {"cell_angstrom": [10.5, 10.5, 30.0], "elements": "O O O O O O Si O Si Si Si O O O O O Si Si Si O O O O O O Si Si Si O O O Si O O O O Si O O O O Si O O O O Si Si O O Si Si O O Si O O O O O Si Si Si Si O O O Si O O O Si O O Hf O O Hf O Hf O O O Hf O Hf O O O O Hf O Hf Hf Hf Hf O O O O O O Hf O O O Hf O Hf O O O O Hf O O Hf Hf O O O Hf O O Hf O Hf O O O Hf Hf O O O Hf Hf O O O O Hf O O O Dy Nb O O O Dy Nb O O O O Nb O O O Dy O O O Nb Dy O O", "tags": "101110011011010001010010011000100001011110010000100011110011111001010101211122122221221112212111211211222111121122221212211221122111221221112221111111111111111111111111", "positions_angstrom": [[7.696, 2.237, 10.376], [5.072, 6.774, 6.704], [5.408, 6.505, 10.305], [8.146, 4.07, 12.005], [1.193, 8.404, 12.118], [7.881, 7.636, 6.367], [1.552, 8.604, 6.71], [7.343, 8.089, 11.023], [3.958, 5.824, 10.038], [4.148, 9.952, 6.542], [6.406, 1.545, 14.465], [3.182, 7.124, 10.761], [2.979, 3.093, 6.612], [3.211, 2.398, 12.361], [3.766, 5.393, 8.434], [9.77, 1.144, 8.799], [4.413, 2.364, 6.843], [7.843, 9.667, 11.19], [8.202, 1.289, 9.203], [3.609, 4.475, 10.808], [1.189, 4.68, 8.194], [5.832, 3.13, 6.535], [1.304, 0.54, 12.151], [2.469, 7.542, 7.574], [9.342, 5.638, 5.646], [1.686, 6.993, 11.512], [2.916, 0.837, 12.092], [9.357, 4.074, 6.093], [6.7, 7.83, 8.559], [0.802, 9.751, 7.573], [0.902, 6.668, 10.14], [0.252, 5.694, 9.054], [4.373, 0.968, 5.995], [9.897, 6.681, 8.054], [2.63, 5.498, 6.111], [7.821, 5.741, 9.959], [3.447, 0.871, 8.996], [5.713, 0.022, 14.639], [0.624, 9.748, 10.043], [6.526, 10.272, 11.824], [9.43, 6.234, 12.105], [7.42, 2.819, 6.815], [1.883, 1.278, 8.813], [4.088, 4.831, 13.325], [0.444, 3.66, 6.005], [4.423, 2.023, 8.432], [1.805, 4.212, 6.737], [0.62, 0.262, 8.813], [0.147, 7.025, 14.684], [3.784, 10.035, 8.135], [9.432, 7.019, 6.514], [6.34, 7.835, 6.981], [5.047, 7.994, 13.256], [9.982, 4.615, 10.011], [6.894, 7.007, 9.925], [1.854, 5.933, 12.713], [8.34, 2.939, 5.407], [7.462, 1.465, 7.748], [0.56, 9.087, 16.806], [3.61, 0.471, 10.569], [4.178, 3.707, 12.157], [8.872, 5.147, 11.063], [2.863, 5.692, 14.032], [3.541, 6.37, 7.16], [8.438, 3.956, 7.491], [7.936, 10.248, 9.674], [2.795, 9.296, 5.837], [7.175, 2.792, 11.84], [5.598, 9.187, 6.417], [9.319, 9.777, 11.924], [0.24, 7.899, 5.97], [0.427, 9.749, 11.638], [7.351, 3.392, 22.092], [0.011, 1.283, 16.82], [9.384, 8.717, 18.247], [5.34, 8.568, 16.135], [7.35, 10.393, 22.093], [3.512, 1.638, 22.589], [2.901, 6.307, 18.18], [0.847, 6.887, 23.684], [7.394, 1.64, 24.05], [9.879, 6.889, 22.291], [9.878, 3.389, 22.293], [7.126, 3.404, 20.024], [2.142, 5.138, 24.061], [0.847, 3.387, 23.685], [2.284, 1.959, 15.772], [-0.052, 5.398, 16.846], [2.65, 0.366, 18.17], [7.394, 5.14, 24.048], [6.102, 3.387, 23.679], [6.013, 8.605, 20.388], [8.764, 5.138, 22.577], [1.892, 3.412, 19.878], [4.02, 3.163, 15.982], [6.988, 10.294, 20.028], [-0.299, 1.638, 24.105], [2.327, 4.692, 15.202], [5.594, 6.748, 18.411], [4.955, 1.637, 24.11], [5.991, 1.601, 20.279], [0.715, 1.777, 20.255], [0.848, 10.387, 23.685], [-0.3, 5.139, 24.107], [2.101, 6.891, 22.103], [8.496, 3.42, 18.515], [9.754, 5.155, 18.747], [5.626, 10.376, 18.442], [1.826, 10.501, 20.054], [9.877, 10.387, 22.294], [8.544, 8.635, 20.184], [8.27, 6.703, 18.285], [4.625, 10.388, 22.298], [6.101, 6.886, 23.678], [2.142, 1.641, 24.062], [4.954, 8.636, 24.11], [1.981, 6.78, 19.907], [8.764, 1.638, 22.577], [0.094, 10.156, 19.15], [2.099, 3.392, 22.102], [7.352, 6.892, 22.092], [6.999, 6.94, 20.006], [3.207, 3.362, 18.227], [2.142, 8.64, 24.059], [3.514, 8.637, 22.588], [2.668, 8.659, 20.329], [6.654, 10.328, 16.716], [4.954, 5.137, 24.11], [7.394, 8.639, 24.047], [3.313, 5.092, 20.361], [9.725, 1.658, 18.838], [4.584, 1.643, 18.79], [-0.3, 8.636, 24.107], [4.625, 3.388, 22.298], [7.815, 6.045, 14.819], [6.101, 10.386, 23.679], [8.765, 8.638, 22.577], [4.903, 4.897, 16.692], [3.23, 1.619, 20.396], [5.919, 5.163, 20.228], [4.626, 6.887, 22.296], [3.512, 5.137, 22.589], [2.099, 10.394, 22.103], [8.474, 5.177, 20.455], [4.859, 1.604, 16.789], [1.417, 6.997, 16.507], [4.599, 5.143, 18.646], [0.748, 5.114, 20.151], [5.23, 2.67, 14.44], [8.197, 10.652, 18.285], [0.566, 3.413, 16.054], [1.601, 0.24, 16.613], [2.709, 9.74, 15.369], [5.632, 3.407, 18.643], [5.648, 3.276, 11.666], [3.696, 10.189, 12.89], [9.463, 5.821, 14.056], [0.463, 3.357, 18.365], [3.149, 7.112, 14.774], [0.361, 7.266, 18.748], [6.758, 6.832, 16.532], [8.501, 1.641, 20.468], [7.321, 1.855, 13.124], [10.022, 4.1, 14.289], [4.324, 8.996, 14.648], [4.896, 8.969, 11.461], [7.409, 1.427, 15.728], [7.922, 8.734, 16.708]]}, "notes_on_the_results": {"known_limit": "Where our DFT code holds a lanthanide's 4f shell in the core, it uses pslibrary's PAW files with an added f projector. That projector was set by agreement with VASP, so a repeat in VASP isn't wholly independent. "}, "run_times": ["melt and quench of 2 cells with the learned potential PET-MAD, 64 runs (168 atoms): 1,987 to 5,715 s each on 4 vCPUs (AMD EPYC, Intel Xeon).", "r²SCAN relaxation in our DFT code, 127 runs (168 atoms): 121 to 622 s each on 16 vCPUs (AMD EPYC, Intel Xeon).", "HSE06 single point in our DFT code, 4 runs (168 atoms): 424 to 1,151 s each on 16 vCPUs (AMD EPYC, Intel Xeon)."]}